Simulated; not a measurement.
{"fragment": "CF3C(O)CC(O)O", "formula": "C4O3F3", "face": "Cu(111)", "about": "Part of a network of reactions for the thermal atomic layer deposition of Cu on itself. The slab was cut from the crystal at rev-vdW-DF2's lattice (a = 3.608 Å), and is 6.2 Å thick, with its lowest 50% of atoms held. In rev-vdW-DF2's tests of this slab with Cl, CO and an adatom, a finer k-mesh than the energies' moved an energy of adsorption by up to 0.02 eV (1.4%), a wider cell (where the site was the same) by 0.03 eV (2.2%), and more held layers by 0.04 eV (3.0%), where the percentages are of those energies' mean size.", "method": "Plane-wave PAW DFT. rev-vdW-DF2 made the structures and vibrations, from starts that learned potentials proposed, and r²SCAN+rVV10, optB88-vdW and RPBE are single points on those structures. optB88-vdW is close kin to rev-vdW-DF2, so their agreement shows little, and RPBE has no dispersion, so it binds large fragments too weakly. A star marks what is adsorbed. Each fragment is alone in its cell on a clean face, where a film that grows is crowded and rough. Energies are electronic, with no zero-point energy unless they say so. The slab is Cu100, with its lowest 50 atoms held, in a cell of 1.41 nm² by 25 Å, with a dipole correction. Its k-mesh is 2×2 shifted for structures and 3×3 shifted for energies, which are extrapolated from a Gaussian smearing of 0.2 eV. Each energy had a search for lower electronic states. rev-vdW-DF2's also tested for a magnet, and the other methods have spin only where it found one. Free molecules and solids were relaxed in rev-vdW-DF2 too, in cells and meshes of their own, and each method has one cutoff for them and the slab. Atoms count as bonded within 1.22 times the sum of their covalent radii plus 0.1 Å, and hollows of different stacking aren't told apart. Wavenumbers are with the slab held still, so by the reduced mass the stretch of a bond to one of its atoms is too low, by up to about half where that atom is much the lighter.", "search": "The learned potential PET-MAD relaxed 112 starts, which were made by docking it at random sites. It then tried 96 changes to the lowest. Another learned potential relaxed 144 more starts. DFT relaxed 4 of the proposed structures.", "known_errors": ["Against 9 binding energies of H, O and small molecules on Ru, Rh and Ir, derived from measurements, the mean absolute error was 0.33 eV (29% of the mean size) in rev-vdW-DF2, 0.49 (43%) in r²SCAN+rVV10, 0.33 (29%) in optB88-vdW and 0.29 (25%) in RPBE. In rev-vdW-DF2, all of them were too strong. RPBE's error is mostly that of NH₃ and two alkanes, which it binds too weakly or not at all. In rev-vdW-DF2, 7 differences between them of over 0.2 eV (0.61 on average) were 25% off, and 100% had the right sign. So rev-vdW-DF2 missed our pass mark (0.2 eV and 25%, with differences under 50% off and 85% right in sign). Trends between faces are barely tested. No measured case had a halogen, a precursor or a large ligand, or was on Mo or a compound.", "A random 75 early fragments were searched again, about three times as hard and from another seed. In rev-vdW-DF2 that found a state over 0.1 eV lower (3% of a mean formation energy) in 6 of them, by at most 0.8 eV. The larger ones among them had had about 50 to 65 starts on PET-MAD, where later ones have 112."], "first_starts_that_became_something_else_on_PET-MAD": {"cyclo[C(C(CF3)(O))C(O)O]*": 2, "CF3C(O)C(O)CO*": 1}, "formation_energy_eV": {"reaction": "3 H2O(g) + 4 CH4(g) + 3 HF(g) → CF3C(O)CC(O)O* + 12.5 H2(g)", "rev-vdW-DF2": 8.31, "r²SCAN+rVV10": 8.53, "optB88-vdW": 7.99, "RPBE": 10.79, "range": "2.80 eV, 31% of their mean size (0.54 eV without RPBE)", "signs": "agree"}, "in_rev-vdW-DF2": {"bonded": "O to 2 Cu (×2); C to 2 Cu; C to 1 Cu", "bonds_to_the_slab_Å": {"O3–Cu(s)": [2.0, 2.06], "C4–Cu(s)": [1.99, 2.13], "C5–Cu(s)": [2.33], "O6–Cu(s)": [2.04, 2.13]}, "own_bonds_Å": {"O1–C2": 1.21, "C2–O3": 1.37, "C2–C4": 1.49, "C4–C5": 1.39, "C5–O6": 1.33, "C5–C7": 1.54, "C7–F8": 1.36, "C7–F9": 1.35, "C7–F10": 1.35}, "bader_charge_e": -1.53, "bader_charges_e": {"O1": -1.08, "C2": 1.52, "O3": -1.08, "C4": -0.32, "C5": 0.61, "O6": -1.08, "C7": 1.77, "F8": -0.63, "F9": -0.61, "F10": -0.63}, "work_function_eV": {"clean": 5.04, "with_it": 5.94}, "d_band_centre_of_the_bonded_atoms_when_clean_eV": -2.45, "largest_move_of_a_slab_atom_Å": 0.16, "wavenumbers_cm-1": "29 37 55 79 123 145 161 195 227 230 281 301 409 426 473 488 561 640 665 678 723 776 906 1019 1068 1118 1134 1214 1417 1670", "poses_and_their_eV_above_it_on_the_structures_mesh": [["O to 2 Cu (×2); C to 2 Cu; C to 1 Cu", 0.0], ["O to 2 Cu; C to 2 Cu; O to 1 Cu", 0.04], ["O to 1 Cu (×3); C to 1 Cu; C to 2 Cu", 0.26], ["O to 1 Cu (×2); C to 1 Cu; C to 2 Cu; O to 2 Cu", 0.3]], "structure_Å": "O1 0.00 0.00 3.56; C2 0.17 -0.21 2.38; O3 0.91 0.64 1.60; C4 -0.48 -1.32 1.63; C5 -0.73 -2.59 2.14; O6 -1.62 -3.43 1.63; C7 0.00 -3.17 3.36; F8 0.22 -4.50 3.18; F9 -0.75 -3.03 4.47; F10 1.20 -2.60 3.57; Cu(s) 1.54 -0.36 -0.01; Cu(s) 0.13 1.82 0.10; Cu(s) 0.27 -2.52 0.03; Cu(s) -1.26 -0.45 0.03; Cu(s) -1.12 -4.81 0.08; Cu(s) -2.55 -2.62 0.00"}, "run_times": ["a search for a fragment's poses with the learned potential PET-MAD (110 atoms): 1,456 s on 16 vCPUs (Intel Xeon).", "relaxations with a learned potential, and not DFT (110 atoms): 34 s on one shared H100.", "rev-vdW-DF2 relaxation of a slab, 5 runs (100 to 110 atoms): 52 to 590 s each on 16 vCPUs (AMD EPYC, Intel Xeon).", "rev-vdW-DF2 single point on a slab, with a search for lower electronic states, 4 runs (100 to 110 atoms): 39 to 862 s each on 16 vCPUs (AMD EPYC, Intel Xeon).", "r²SCAN+rVV10 single point on a slab, with a search for lower electronic states, 2 runs (100 to 110 atoms): 264 to 550 s each on 16 vCPUs (AMD EPYC).", "optB88-vdW single point on a slab, with a search for lower electronic states, 2 runs (100 to 110 atoms): 103 to 194 s each on 16 vCPUs (Intel Xeon).", "RPBE single point on a slab, with a search for lower electronic states, 2 runs (100 to 110 atoms): 118 to 225 s each on 16 vCPUs (Intel Xeon).", "rev-vdW-DF2 force constants of an adsorbate by finite differences in the DFT code, 2 runs (110 atoms): 1,026 to 1,184 s each on 16 vCPUs (AMD EPYC)."]}